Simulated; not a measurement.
{"formula": "LaNbN2", "space_group": "Pnma", "property": "plasma frequency and Fermi velocity", "method": {"name": "r²SCAN", "program": "The DFT code and BoltzTraP2 26.3.1", "known_error": "In our tests on 28 metals, its plasma frequencies missed the measured ones by 13% in the median and were mostly too high, most of all in the magnets Fe and FeSn, at 1.7 and 2.6 times the measured."}, "notes": ["BoltzTraP2 interpolated the bands from 420 irreducible k-points. The sums over the Fermi surface are at 300 K, without spin–orbit coupling. The plasma frequency is Drude's, unscreened. All electrons are taken to have one mean free path λ, which isn't calculated. Correlations that make electrons heavier are left out."], "structure": {"cell": {"a": 5.901, "b": 3.451, "c": 11.101}, "sites": [["La", "4c", 0.0789, 0.25, 0.1375], ["Nb", "4c", 0.4235, 0.25, 0.8914], ["N", "4c", 0.1652, 0.25, 0.7517], ["N", "4c", 0.2119, 0.25, 0.4823]], "relaxed_in": "r²SCAN", "starting_structure": "a calculated one from the Alexandria database"}, "values": {"plasma_frequency_eV": 3.04, "rms_fermi_velocity_1e5_m_per_s": 4.13, "resistivity_times_mean_free_path_1e-16_ohm_m2": 23.0, "lowest_plasma_frequency_eV": 2.4, "highest_plasma_frequency_eV": 3.57, "resistivity_times_mean_free_path_along_best_axis_1e-16_ohm_m2": 17.9, "resistivity_times_mean_free_path_along_worst_axis_1e-16_ohm_m2": 34.3}, "ground_state": {"method": "r²SCAN", "program": "dft", "energy_above_hull_meV_per_atom": 11, "magnetic_order": "none"}, "notes_on_the_results": {"notes": ["The plasma frequency is 3.57 eV along c, 3.03 along b and 2.40 along a, with a root mean square of 3.04. On their own k-mesh, these sums have 0.29 states per eV and atom at the Fermi level.", "The resistivity times λ is 17.9 × 10⁻¹⁶ Ω m² along c, 22.2 along b and 34.3 along a, with a harmonic mean of 23.0."]}, "run_times": {"this_property": ["r²SCAN single point with band energies, 5 runs (16 atoms, 210 k-points): from 15 s (bands at 70 k-points) to 30 s (bands at 420 k-points) on 16 vCPUs (AMD EPYC), summing to 1.8 min.", "BoltzTraP2, band interpolation and Boltzmann transport, 3 runs (16 atoms, 6 bands): from 4 s (70 irreducible k-points) to 4 s (420 irreducible k-points) on 4 vCPUs (AMD EPYC), summing to 12 s.", "Together these used 29 vCPU-minutes."]}}